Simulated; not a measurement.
{"formula": "Mn2InO5", "space_group": "Pbam", "property": "band gap", "method": {"name": "HSE06, without phonons or spin–orbit coupling", "program": "dft", "known_error": "In our tests on 44 magnetic insulators of 3d metals, HSE06 missed the measured gap, mostly an edge of absorption, by 0.7 eV on average, and was usually too wide."}, "notes": ["HSE06's band edges were sought on its k-mesh, at points where the ground state's bands lie at or near their edges, and where its own levels pointed to a narrower gap. So a place that symmetry doesn't fix is usually taken from those bands, and is only rough.", "Excitations within a partly filled d shell can absorb light far below this gap.", "HSE06 with spin–orbit coupling isn't set up here for magnets.", "Spin–orbit coupling, which is left out, may change this gap.", "Coordinates of k are in the reciprocal axes of the conventional cell.", "The remaining notes are on the crystal's structure and ground state.", "r²SCAN+U can choose the wrong magnetic order, or give one to a crystal that really has none."], "values": {"band_gap_eV": 2.83, "gap_type": "indirect, but nearly direct", "valence_top_at": "zone-boundary point k = (0, 0, 0.5)", "conduction_bottom_at": "near k = (0, 0.27, 0.5)", "least_direct_gap_eV": 2.84, "least_direct_gap_at": "zone-boundary point k = (0, 0, 0.5)", "band_gap_with_spin_orbit_eV": null, "sizes_of_the_largest_moments_within_atomic_spheres_μB": {"Mn": 3.27}}, "structure": {"cell": {"a": 7.627, "b": 8.02, "c": 5.62}, "sites": [["Mn", "4e", 0, 0, 0.2437], ["Mn", "4g", 0.1044, 0.3434, 0], ["In", "4h", 0.1537, 0.6469, 0.5], ["O", "4f", 0, 0.5, 0.2369], ["O", "4g", 0.1294, 0.9014, 0], ["O", "4h", 0.1432, 0.9174, 0.5], ["O", "8i", 0.1398, 0.1919, 0.2501]], "relaxed_in": "r²SCAN+U (U = 1.7 eV on Mn)", "starting_structure": "a calculated one from the Materials Project"}, "ground_state": {"method": "r²SCAN+U", "program": "dft", "energy_above_hull_meV_per_atom": 6, "band_gap_eV": 1.44, "magnetic_order": "antiferromagnetic"}, "notes_on_the_results": {"notes": ["At their nearest, the two edges' k-points lie 0.21 Å⁻¹ apart."]}, "run_times": {"this_property": ["HSE06 single point with band energies, 2 runs (32 atoms, 36 k-points, spin-polarised): 76 s (bands at 1 k-point) and 1.7 min (bands at 6 k-points) on 16 vCPUs (AMD EPYC)."]}}